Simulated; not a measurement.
{"formula": "AgCd2GaSe4", "space_group": "I-42m", "property": "Bader charges", "method": {"name": "r²SCAN+rVV10, with Bader's analysis of the density", "program": "our DFT code", "known_error": "In our tests on over 100 crystals, our DFT code's and VASP's mean charges of an element differed by 0.01 e in the median, and by about 0.3 e at most, in perchlorates, where our DFT code's match a calculation with all the electrons."}, "notes": ["A Bader charge is not an oxidation state: in a salt it's usually smaller, and in an alloy it also counts how the atoms share the space.", "Our own script averages the atoms' charges, and gives any maximum of the density on a bond between two like atoms of a non-metal or metalloid to those atoms.", "The remaining notes are on the crystal's structure and ground state.", "r²SCAN+rVV10 puts Cu's and Ag's filled d levels too high, so such a compound's gap is typically 0.6 to 1.1 eV too narrow, and can close."], "structure": {"cell": {"a": 6.056, "c": 11.52}, "sites": [["Ag", "2a", 0, 0, 0], ["Cd", "4d", 0, 0.5, 0.25], ["Ga", "2b", 0, 0, 0.5], ["Se", "8i", 0.2333, 0.2333, 0.383]], "relaxed_in": "r²SCAN+rVV10", "starting_structure": "a calculated one from the Alexandria database"}, "values": {"mean_charges_e": {"Ag": 0.33, "Cd": 0.81, "Ga": 1.11, "Se": -0.76}, "mean_basin_volumes_Å3": {"Ag": 24.1, "Cd": 21.8, "Ga": 14.6, "Se": 32.3}}, "ground_state": {"method": "r²SCAN+rVV10", "program": "our DFT code", "energy_above_hull_meV_per_atom": 2, "magnetic_order": "none"}, "run_times": {"this_property": ["Our DFT code, r²SCAN+rVV10 single point with Bader charges (8 atoms, 200 k-points): 14 s on 4 vCPUs (AMD EPYC)."]}}